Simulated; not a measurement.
{"formula": "Cs2PCl6", "space_group": "Fm-3m", "property": "relaxed structure and formation energy", "method": {"name": "r²SCAN+rVV10", "program": "dft"}, "notes": ["A learned potential took the relaxation's first steps, and DFT finished it. No distortion of lower symmetry was looked for, except any that an order of spins or orbitals brings, so the crystal may be unstable against one.", "The hull is built from a list of measured and predicted phases of these elements, in the same method. Most of those were relaxed by a learned potential and then loosely by DFT, which in a few left the potential's cell as it was.", "The formation energy is relative to bcc Cs, black P (measured enthalpies usually start from red P or else from white P, which lies higher) and Cl₂ molecules.", "Its gap is called direct or indirect in the zone of the magnetic cell, which is twice as large as the crystal's primitive cell and folds its bands.", "r²SCAN+rVV10 can choose the wrong magnetic order, or give one to a crystal that really has none."], "caution": "Some of these results are doubtful; see the notes after them.", "structure": {"cell": {"a": 10.088}, "sites": [["Cs", "8c", 0.25, 0.25, 0.25], ["P", "4a", 0, 0, 0], ["Cl", "24e", 0.2275, 0, 0]], "relaxed_in": "r²SCAN+rVV10", "before_relaxation": {"source": "a calculated one from the Alexandria database", "space_group": "Fm-3m", "cell": {"a": 10.499}, "sites": [["Cs", "8c", 0.25, 0.25, 0.25], ["P", "4a", 0, 0, 0], ["Cl", "24e", 0.2197, 0, 0]]}}, "values": {"formation_energy_eV_per_atom": -1.527, "energy_above_hull_meV_per_atom": 0, "cohesive_energy_eV_per_atom": 2.97, "band_gap_eV": 0.09, "gap_is_direct": false, "least_direct_gap_eV": 0.51, "density_g_per_cm3": 3.3, "volume_Å3_per_atom": 28.52, "magnetic_order": "antiferromagnetic", "kind_of_order_is_decided_in_this_method": true, "net_moment_μB_per_formula_unit": 0.0, "dimensions_of_bonding": 3, "is_polar": false, "nearest_neighbours_Å": {"P–Cl": 2.29, "Cs–Cl": 3.57}, "neighbours": {"Cs": "12 Cl at 3.57 Å [CsCl₁₂ cuboctahedron]", "P": "6 Cl at 2.29 Å", "Cl": "1 P at 2.29 Å and 4 Cs at 3.57 Å"}, "lowest_mixture_of_other_formulas": [{"formula": "CsPCl6", "space_group": "Pa-3", "share_of_atoms": 0.444, "formation_energy_eV_per_atom": -1.223, "structure_is_from": "OQMD"}, {"formula": "Cs3P2Cl9", "space_group": "P-3m1", "share_of_atoms": 0.389, "formation_energy_eV_per_atom": -1.515, "structure_is_by_analogy": true}, {"formula": "CsCl", "space_group": "Pm-3m", "share_of_atoms": 0.167, "formation_energy_eV_per_atom": -2.341, "structure_is_from": "the Materials Project"}], "energy_above_that_mixture_meV_per_atom": -4}, "notes_on_the_results": {"notes": ["Another structure of this formula, one built by analogy with a form of Cs₂SbCl₆, in space group I4_1/amd, is level with the crystal, and has nearly the same volume.", "The relaxed crystal is itself among the listed phases, one built by analogy with a form of Cs₂SbCl₆.", "In r²SCAN+rVV10, a gap as narrow as this crystal's is often half the real one, or less."], "on_the_method": {"known_error": "On compounds with a large volume per atom in our tests, it missed measured formation enthalpies by 0.06 eV per atom and volumes by 1.7% on average. Its competing phases and elements may have used any of our builds. Put on one zero, their energies agreed within 0.13 meV per atom in nine of ten, but about one magnetic run in fifty ended in another state."}}, "run_times": {"relaxation_and_ground_state": ["The learned potential PET-MAD, first guess at the structure, which DFT may not use (9 atoms): 10 s on 4 vCPUs (Intel Xeon).", "r²SCAN+rVV10 single point, 6 runs: from 7 s (9 atoms, 4×4×4 k-mesh, light settings) to 25 s (9 atoms, 7×7×7 k-mesh, spin-polarised) on 4 vCPUs (Intel Xeon), summing to 1.7 min.", "r²SCAN+rVV10 single point (18 atoms, 245 k-points, spin-polarised): 13 s on 16 vCPUs (Intel Xeon).", "r²SCAN+rVV10 relaxation (9 atoms, 5×5×5 k-mesh, spin-polarised, 5 steps): 5 s on 16 vCPUs (AMD EPYC).", "r²SCAN+rVV10 single point with band energies, 2 runs (18 atoms, 245 k-points, spin-polarised): 29 s (bands at 32 k-points) and 42 s (bands at 50 k-points) on 16 vCPUs (Intel Xeon).", "Together these used 31 vCPU-minutes."]}}